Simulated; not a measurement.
{"subject": "Segregation of Cl in place of N to the Σ5 (210)[001] symmetric tilt boundary of TiN (rock salt)", "series": ["Guests in place of N at the Σ5 (210)[001] symmetric tilt boundary of TiN (rock salt), in which the guest changes", "Cl in place of N at the grain boundaries of TiN (rock salt), in which the boundary changes"], "method": "Plane-wave PAW r²SCAN, at a cutoff of 510 eV, with no spin–orbit coupling, zero-point energy or entropy. The periodic cell has 208 sites and one guest for every 0.80 nm² of the boundary, 8.5 Å from its images. Its size is fixed, and its second boundary, whose atoms are held, is 13.3 Å away. The learned potential PET-MAD proposed forms at the boundary from 30 starts. r²SCAN relaxed 3 of those forms, mostly the likeliest to be lowest. The perfect crystal, in a cell of 128 sites, was searched likewise. Throughout, the perfect crystal included, the guest replaces one N atom. It may prefer another sort of site, which isn't compared here. A guest beside a vacancy wasn't tried, and a large one may lie lower there. Relaxations ran to 0.015 eV/Å, looser than the program's default, on 5 k-points with a Gaussian smearing of 0.25 eV. Each energy is a single point on 28 k-points, at a smearing of 0.15 eV, with a search for lower electronic states, extrapolated to no smearing. In those the program solves a few k-points and interpolates to the rest, which isn't its default, and the search's trials take a coarser mesh. The other cells' meshes are about as dense. The other methods are such single points on r²SCAN's lowest structures, scaled to their own volume of TiN: PBEsol (480 eV, lengths × 0.9931) and RPBE (480 eV, lengths × 1.01). Neighbours are an element's atoms up to 1.25 times as far as its nearest. A segregation energy is a form's energy less that of the guest's lowest form in the perfect crystal, so a negative one means that the boundary binds it. Whether the guest would dissolve or precipitate isn't tested.", "known_errors": "In our tests on 6 cases in conducting compounds, twice the area moved the lowest segregation energy by 0.03 eV on average (3% of the mean size, and at most 0.05 eV), and the change in the work of separation by 0.02 eV on average (2% of the mean size, and at most 0.03 eV). Harder searches on other potentials found a form over 0.05 eV lower, in the bulk or at the boundary, in 1 of 20 random cases, and on the faces in 1 of 20. The wider cells were of NiAl, RuAl and TiN, the searches were in those, ZrN and TaN, and neither had a silicide or an antisite.", "lab_check": "Too few measurements could be compared to pass or fail our segregation energies in conducting compounds. Against the only one, a loosely measured free energy in NiAl, r²SCAN bound the guest too strongly, by 438% of the measured size.", "clean_boundary": {"method": "r²SCAN", "crystal": "rock salt", "sigma": 5, "disorientation_deg": 36.87, "energy_J_m2": 1.81, "excess_volume_A": 0.96, "work_of_separation_J_m2": 2.73, "roomiest_hole_radius_A": 2.38, "roomiest_hole_radius_in_the_bulk_A": 1.83, "repeat_in_coincidence_cells": 1, "found_by": "A search of 659 trials on interatomic potentials, ranked by the learned PET-MAD, varied the grains' slide, the boundary's number of atoms and its repeat, at the crystal's composition. r²SCAN relaxed the lowest candidates, and this is the lowest of those that ended soundly, or the simplest that ties with it."}, "doubts": ["Some of these results are doubtful; see the notes after them."], "in_the_perfect_crystal": [{"form": "in place of N", "r²SCAN": {"site_without_the_guest": {"neighbours": "6 Ti at a mean 2.12 Å", "Voronoi_volume_A3": 9.5}, "guest_to_neighbours_A": {"Ti": [2.37, 2.37, 2.37, 2.37, 2.37, 2.37], "N": [2.99, 2.99, 2.99, 2.99, 2.99, 2.99, 2.99, 2.99, 2.99, 2.99, 2.99, 2.99]}, "guest_Voronoi_volume_A3": 12.5, "largest_move_of_the_host_A": 0.25, "guest_Bader_charge_e": -0.88}}], "at_the_boundary": [{"form": "off its site, 0.5 Å from the plane, with one N site (the roomiest) left empty 1.5 Å away", "such_places_per_nm2": 9.99, "r²SCAN": {"site_without_the_guest": {"neighbours": "5 Ti at a mean 2.07 Å", "Voronoi_volume_A3": 12.5}, "guest_off_that_site_A": 1.51, "guest_to_neighbours_A": {"Ti": [2.43, 2.58, 2.77, 2.77, 2.79, 2.84], "N": [2.65, 2.94, 3.15, 3.16, 3.23, 3.23]}, "guest_Voronoi_volume_A3": 17.2, "largest_move_of_the_host_A": 0.24, "guest_Bader_charge_e": -0.86, "segregation_energy_eV": -2.71}}, {"form": "off its site, on the plane, with one N site left empty 1.9 Å away", "such_places_per_nm2": 9.99, "r²SCAN": {"site_without_the_guest": {"neighbours": "5 Ti at a mean 2.08 Å", "Voronoi_volume_A3": 11.7}, "guest_off_that_site_A": 1.88, "guest_to_neighbours_A": {"Ti": [2.31, 2.46, 2.84], "N": [2.46, 3.0, 3.0]}, "guest_Voronoi_volume_A3": 17.2, "largest_move_of_the_host_A": 0.32, "guest_Bader_charge_e": -0.83, "segregation_energy_eV": -2.31}}, {"form": "in place of N, 2.8 Å from the plane (the tightest site)", "such_places_per_nm2": 9.99, "r²SCAN": {"site_without_the_guest": {"neighbours": "6 Ti at a mean 2.12 Å", "Voronoi_volume_A3": 9.5}, "guest_to_neighbours_A": {"Ti": [2.31, 2.32, 2.34, 2.34, 2.39, 2.45], "N": [2.92, 2.92, 3.0, 3.0, 3.01, 3.01, 3.01, 3.07, 3.07, 3.1, 3.16]}, "guest_Voronoi_volume_A3": 12.6, "largest_move_of_the_host_A": 0.31, "guest_Bader_charge_e": -0.97, "segregation_energy_eV": 0.15}}], "lowest_form": {"segregation_energy_eV": {"r²SCAN": -2.71, "PBEsol": -2.64, "RPBE": -2.39}, "agreement": "The methods agree on the sign. In r²SCAN, PBEsol and RPBE the boundary binds the guest. They span 0.32 eV, or 12% of the largest."}, "cohesion": {"method": "The cell is parted at the weakest cut that was found for the clean boundary (others may be as weak) by 13 Å of vacuum, with a dipole correction, and relaxed. The change in the work of separation is the guest's energy on the faces less that in its lowest form at the boundary (Rice and Wang's measure), so a positive one strengthens it and a negative one embrittles it. This is ideal brittle parting, with no plasticity, and it matters only as far as the guest gathers there. r²SCAN relaxed 3 of the potential's forms on the faces.", "lab_check": "Too few measurements could be compared to pass or fail our changes to cohesion in conducting compounds. r²SCAN had the right sign for 0 of 2 guests that mechanical tests find to strengthen NiAl's boundaries, or for 2 of 2 with the guest left where the cut finds it. No other compound was checked.", "with_the_guest_in_its_lowest_form_on_or_just_under_either_face": {"form": "in place of N, 1.2 Å beyond the outermost plane of a face that ends in N and Ti", "r²SCAN": {"site_without_the_guest": {"neighbours": "4 Ti at a mean 2.09 Å"}, "guest_off_that_site_A": 1.24, "guest_to_neighbours_A": {"Ti": [2.63, 2.65, 2.65], "N": [3.3, 3.3, 3.88, 3.93, 3.93, 4.04]}, "largest_move_of_the_host_A": 0.16, "guest_Bader_charge_e": -0.83, "change_in_work_function_eV": 0.13, "segregation_energy_eV": -5.06}, "change_in_work_of_separation_eV_per_guest": {"r²SCAN": -2.35, "PBEsol": -2.28, "RPBE": -2.47}, "at_this_coverage": {"r²SCAN": {"J_m2": -0.47, "percent_of_the_clean_work": -17.2}}, "agreement": "The methods agree on the sign. In r²SCAN, PBEsol and RPBE it lowers the work of separation of the boundary. They span 0.19 eV, or 8% of the largest."}, "with_the_guest_left_where_that_cut_finds_it": {"form": "1.4 Å beyond the outermost plane of a face that ends in N and Ti, with one N site left empty 3.3 Å away", "r²SCAN": {"site_without_the_guest": {"neighbours": "5 Ti at a mean 2.06 Å"}, "guest_off_that_site_A": 3.27, "guest_to_neighbours_A": {"Ti": [2.44, 2.56], "N": [3.16, 3.21, 3.29, 3.33, 3.35]}, "largest_move_of_the_host_A": 0.19, "guest_Bader_charge_e": -0.74, "change_in_work_function_eV": 0.7, "segregation_energy_eV": -4.19}, "change_in_work_of_separation_eV_per_guest": {"r²SCAN": -1.48, "PBEsol": -1.12, "RPBE": -1.55}, "at_this_coverage": {"r²SCAN": {"J_m2": -0.3, "percent_of_the_clean_work": -10.8}}, "agreement": "The methods agree on the sign. In r²SCAN, PBEsol and RPBE it lowers the work of this parting, which isn't the easiest. They span 0.43 eV, or 28% of the largest."}}, "structure": {"about": "The lowest form at the boundary, relaxed in r²SCAN, in Å, from the guest outwards. The boundary is normal to z.", "cell": [[8.464, 0.0, 0.0], [0.0, 9.463, 0.0], [0.0, 0.0, 26.529]], "atoms": "Cl 0.00 0.00 0.00; Ti 0.00 -2.37 -0.55; Ti 0.00 -0.66 2.50; N 0.00 2.59 -0.52; Ti -2.21 -0.55 -1.57; Ti 2.21 -0.55 -1.57; Ti 0.00 1.46 -2.38; Ti 0.00 2.42 1.49; N 0.00 -2.54 1.48; N 2.10 -2.30 -0.52; N -2.10 -2.30 -0.52; N -2.12 -0.63 2.36; N 2.12 -0.63 2.36; Ti -2.12 2.54 -0.55; Ti 2.12 2.54 -0.55; N -2.10 1.39 -2.29; N 2.10 1.39 -2.29; N -2.11 2.32 1.45; N 2.11 2.32 1.45; Ti -2.12 -2.37 1.49; Ti 2.12 -2.37 1.49; N 0.00 1.29 3.28; Ti 0.00 -1.46 -3.40; Ti -2.11 1.20 3.24; Ti 2.11 1.20 3.24; N 0.00 -3.30 -2.37; N -2.12 -1.45 -3.32; N 2.12 -1.45 -3.32; N 0.00 0.45 -4.26; N -4.23 -0.51 -1.43; Ti 0.00 4.24 -1.58; N 0.00 -1.56 4.28; Ti -2.10 -3.39 -2.32; Ti 2.10 -3.39 -2.32; N 0.00 3.28 -3.34; Ti -2.10 0.47 -4.25; Ti 2.10 0.47 -4.25; N 0.00 4.13 2.39; Ti 0.00 -3.52 3.26; Ti -4.23 -2.28 -0.54; N -4.23 2.44 -0.52; Ti -4.23 -0.66 2.52; N -2.13 4.26 -1.44; N 2.13 4.26 -1.44; Ti -4.23 1.35 -2.32; Ti -2.11 -1.57 4.30; Ti 2.11 -1.57 4.30; Ti -4.23 2.41 1.48; N -4.23 -2.45 1.45; Ti 2.12 3.25 -3.36; Ti -2.11 3.25 -3.36; N -2.12 -3.44 3.30; N 2.12 -3.44 3.30; Ti 0.00 0.38 5.22; Ti -2.12 4.08 2.53; Ti 2.12 4.08 2.53; Ti 0.00 3.16 4.31; N -4.23 1.29 3.27; Ti -4.23 -1.49 -3.37; N -2.11 0.35 5.20; N 2.12 0.35 5.20; Ti 0.00 2.33 -5.21; N -2.12 3.18 4.27; N 2.12 3.18 4.27; N 0.00 -2.41 -5.24; N -4.23 -3.33 -2.35; N -4.23 0.44 -4.27; Ti 0.00 -4.27 -4.27; Ti -2.12 -2.37 -5.19; Ti 2.12 -2.37 -5.19; N -2.12 2.33 -5.25; N 2.12 2.33 -5.25; Ti 4.23 4.20 -1.58; Ti 0.00 -0.50 -6.16; N -4.23 -1.55 4.26; N -4.23 3.28 -3.32; N -4.23 4.13 2.37; Ti -4.23 -3.53 3.26; N -2.12 -4.29 -4.28; N 2.12 -4.29 -4.28; N -2.11 -0.51 -6.16; N 2.12 -0.51 -6.16; N 0.00 2.25 6.20; Ti 0.00 -2.47 6.14; Ti -4.23 0.39 5.22; Ti -4.23 3.16 4.30; N 0.00 -4.39 5.22; Ti -2.12 2.26 6.14; Ti 2.12 2.26 6.14; N -2.12 -2.48 6.20; N 2.12 -2.48 6.20; Ti -4.23 2.35 -5.21; Ti -2.12 -4.35 5.23; Ti 2.12 -4.35 5.23; N 0.00 -0.58 7.11; N -4.23 -2.41 -5.25; N 0.00 1.38 -7.09; Ti -4.23 -4.26 -4.27; Ti -2.11 -0.58 7.11; Ti 2.12 -0.58 7.11; N 0.00 4.22 -6.17; Ti -4.23 -0.51 -6.17; Ti 2.12 1.36 -7.12; Ti -2.12 1.36 -7.12; Ti -2.12 4.22 -6.18; Ti 2.12 4.23 -6.18; N -4.23 2.25 6.20; Ti -4.23 -2.46 6.14; Ti 0.00 -3.37 -7.13; N -4.23 -4.38 5.21; N -2.11 -3.35 -7.08; N 2.12 -3.35 -7.08; Ti 0.00 1.31 8.07; N 0.00 -1.46 -8.06; Ti 0.00 4.15 7.11; N -4.23 -0.58 7.11; N -4.23 1.38 -7.08; N -2.11 1.32 8.02; N 2.12 1.32 8.02; Ti -2.11 -1.51 -8.06; Ti 2.12 -1.51 -8.06; N -2.12 4.15 7.11; N 2.12 4.15 7.11; N -4.23 4.22 -6.16; Ti 0.00 3.23 -8.06; N 0.00 -3.41 8.03; Ti -4.23 -3.38 -7.13; N -2.11 3.26 -8.07; N 2.12 3.26 -8.07; Ti 0.00 0.45 -8.97; Ti -2.11 -3.42 8.08; Ti 2.12 -3.42 8.08; Ti 0.00 -1.55 9.00; Ti -4.23 1.31 8.07; N -4.23 -1.46 -8.06; Ti -4.23 4.15 7.11; N -2.11 0.43 -9.01; N 2.12 0.43 -9.01; N -2.11 -1.51 9.01; N 2.12 -1.51 9.01; N 0.00 3.22 9.02; Ti -4.23 3.23 -8.05; N -4.23 -3.41 8.02; Ti -2.11 3.18 9.00; Ti 2.12 3.18 9.00; Ti -4.23 0.45 -8.98; N 0.00 0.40 9.95; N 0.00 -4.30 -9.01; Ti -4.23 -1.55 8.99; Ti -2.11 0.42 9.92; Ti 2.12 0.42 9.92; Ti -2.11 -4.29 -8.98; Ti 2.12 -4.29 -8.98; N 0.00 2.30 -9.99; Ti 0.00 -2.34 -10.02; N -4.23 3.22 9.01; N -2.11 -2.43 -9.99; N 2.12 -2.43 -9.99; Ti -2.11 2.39 -10.02; Ti 2.12 2.39 -10.02; Ti 0.00 -4.32 9.92; N -4.23 0.40 9.95; N -4.23 -4.30 -9.01; N 0.00 -0.54 -10.91; Ti -2.11 -0.49 -10.75; Ti 2.12 -0.49 -10.75; N -2.11 -4.34 9.96; N 2.12 -4.33 9.96; N -4.23 2.30 -9.99; Ti -4.23 -2.34 -10.02; N 0.00 -2.45 10.93; Ti 0.00 2.38 10.97; N -2.11 2.28 10.93; N 2.12 2.28 10.93; Ti -2.11 -2.35 10.97; Ti 2.12 -2.35 10.97; Ti 0.00 4.25 -10.75; Ti -4.23 -4.31 9.92; Ti 0.00 -0.50 11.70; N -4.23 -0.54 -10.91; Ti 0.00 1.20 -11.78; N -2.11 4.19 -10.91; N 2.12 4.19 -10.91; N -4.23 -2.45 10.93; Ti -4.23 2.38 10.97; N -2.11 -0.54 11.86; N 2.12 -0.54 11.86; N -2.11 1.28 -11.81; N 2.12 1.28 -11.81; N 0.00 -3.45 -11.81; Ti -4.23 4.25 -10.75; Ti -4.23 -0.50 11.70; Ti -2.11 -3.54 -11.78; Ti 2.12 -3.54 -11.78; Ti -4.23 1.20 -11.78; N 0.00 4.19 11.86; Ti -2.11 4.23 11.70; Ti 2.12 4.23 11.70; N 0.00 1.28 12.76; Ti -2.11 1.20 12.72; Ti 2.12 1.20 12.72; N -4.23 -3.45 -11.81; Ti 0.00 -3.54 12.72; N -4.23 4.19 11.86; N -2.11 -3.45 12.76; N 2.12 -3.45 12.76; N -4.23 1.28 12.76; Ti -4.23 -3.54 12.72"}, "notes_on_the_results": {"doubts": ["In r²SCAN, at the boundary, the final single point has forces of up to 0.40 eV/Å, so the form may lie somewhat lower."]}, "run_times": ["relaxations with the learned potential PET-MAD, which propose the guest's sites, 3 runs (128 to 208 atoms): 75 to 249 s each on 16 vCPUs (AMD EPYC).", "r²SCAN relaxation, 7 runs (128 to 208 atoms): 115 to 1,278 s each on 8 vCPUs (AMD EPYC, AMD EPYC 9755).", "r²SCAN single point, with a search for lower electronic states, in the DFT code (128 atoms): 31 s on one H200.", "r²SCAN single point, with a search for lower electronic states, in the DFT code, 5 runs (128 to 208 atoms): 35 to 135 s each on one H100.", "PBEsol stresses of the perfect crystal, for its lattice, in the DFT code (2 atoms): 5 s on 16 vCPUs (AMD EPYC).", "PBEsol single point, with a search for lower electronic states, in the DFT code, 5 runs (128 to 208 atoms): 19 to 51 s each on one H100.", "PBEsol single point, with a search for lower electronic states, in the DFT code (128 atoms): 26 s on one H200.", "RPBE stresses of the perfect crystal, for its lattice, in the DFT code (2 atoms): 5 s on 16 vCPUs (AMD EPYC).", "RPBE single point, with a search for lower electronic states, in the DFT code, 5 runs (128 to 208 atoms): 21 to 85 s each on one H100.", "RPBE single point, with a search for lower electronic states, in the DFT code (128 atoms): 25 s on one H200.", "r²SCAN single point, with a search for lower electronic states, in the DFT code, 3 runs (208 atoms): 1,324 to 3,373 s each on 16 vCPUs (AMD EPYC, Intel Xeon).", "r²SCAN single point, with a search for lower electronic states, in the DFT code, in which at least one calculation stopped for want of memory, 2 runs (208 atoms): 200 to 2,506 s each on 16 vCPUs (AMD EPYC 9755, Intel Xeon).", "PBEsol single point, with a search for lower electronic states, in the DFT code (208 atoms): 1,043 s on 16 vCPUs (AMD EPYC).", "RPBE single point, with a search for lower electronic states, in the DFT code (208 atoms): 702 s on 16 vCPUs (AMD EPYC).", "r²SCAN relaxation, 6 runs (208 atoms): 19 to 31 s each on one H100."]}